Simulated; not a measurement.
{"fragment": "CHCHC", "formula": "C3H2", "covered_by": "O*, 6 in the cell, or 5.5 a nm²", "face": "Ir(211)", "about": "Part of a network of reactions for the thermal atomic layer deposition of Ir on itself. The slab was cut from the crystal at rev-vdW-DF2's lattice (a = 3.859 Å), and is 8.5 Å thick, with its lowest 50% of atoms held. It has (111) terraces three atoms wide, between (100) steps. In rev-vdW-DF2's tests of this slab with Cl, CO and an adatom, a finer k-mesh than the energies' moved an energy of adsorption by up to 0.008 eV (0.4%), a wider cell (where the site was the same) by 0.009 eV (0.5%), and more held layers by 0.02 eV (1.2%), where the percentages are of those energies' mean size.", "method": "Plane-wave PAW DFT in our DFT code. rev-vdW-DF2 made the structures and vibrations, from starts that learned potentials proposed, and r²SCAN+rVV10, optB88-vdW and RPBE are single points on those structures. optB88-vdW is close kin to rev-vdW-DF2, so their agreement shows little. RPBE has no dispersion, so it binds large fragments too weakly, to the slab and to each other. A star marks what is adsorbed. Energies are electronic, with no zero-point energy unless they say so. PET-MAD ran with D3 dispersion. The slab is Ir72, with its lowest 36 atoms held, in a cell of 1.09 nm² by 25 Å, with a dipole correction. Its k-mesh is 2×2 shifted for structures and 3×3 shifted for energies, which are extrapolated from a Gaussian smearing of 0.2 eV. Each energy had a search for lower electronic states. rev-vdW-DF2's also tested for a magnet, and the other methods have spin only where it found one. In a bond or a structure the slab's atoms are marked (s) and the layer's (l), and z is from the slab's highest atom under the layer alone. Atoms count as bonded within 1.22 times the sum of their covalent radii plus 0.1 Å, and hollows of different stacking aren't told apart. Wavenumbers are with the slab held still, so by the reduced mass the stretch of a bond to one of its atoms is too low, by up to about half where that atom is much the lighter. The layer is held still too, so the stretch of a heavy atom's bond to one of its light atoms can be several times too low. The layer's copies are spectators, and whatever the equation names is added to them. Every structure has that same count, which stay whole on the slab but are arranged anew, and its energy is taken against the layer alone, as its own search arranged it, which needn't be the lowest way. What is added can squeeze the spectators into the rest of a small cell, which can cost more than on a wide face at this coverage. Only a metal atom that is added, bare or in a complex, may bond to spectators, and not if one of its ligands is their like. Any other bond to one counts as another species, and so as another step. Whether such a layer would form, or last at a process's temperature, isn't tested here.", "the_layer_alone_in_rev-vdW-DF2": {"copies_by_their_bonds": {"O to 2 Ir": 4, "O to 3 Ir": 2}}, "known_errors": ["Against 9 binding energies of H, O and small molecules on Ru, Rh and Ir, derived from measurements, the mean absolute error was 0.33 eV (29% of the mean size) in rev-vdW-DF2, 0.49 (43%) in r²SCAN+rVV10, 0.33 (29%) in optB88-vdW and 0.29 (25%) in RPBE. In rev-vdW-DF2, all of them were too strong. RPBE's error is mostly that of NH₃ and two alkanes, which it binds too weakly or not at all. In rev-vdW-DF2, 7 differences between them of over 0.2 eV (0.61 on average) were 25% off, and 100% had the right sign. So rev-vdW-DF2 missed our pass mark (0.2 eV and 25%, with differences under 50% off and 85% right in sign). Trends between faces are barely tested. No measured case had a halogen, a precursor or a large ligand, or was on Mo or a compound.", "That check is of clean faces. Among spectators only two values were checked, water's binding among O on Ru and CO's barrier to burning among O on Rh (with 0.44 of a layer, against the measured 0.5), and the mean absolute error was 0.18 eV (20% of the mean size) in rev-vdW-DF2, 0.33 (37%) in r²SCAN+rVV10, 0.18 (21%) in optB88-vdW and 0.27 (30%) in RPBE. These are too few for a pass.", "A lower arrangement may exist. A fragment that is no step's reactant has seldom had such a start.", "Of 161 random states and tops on covered faces, a search twice as long from another seed found one lower by over 0.1 eV for 29 (18%), by 1.12 eV at most, and only a higher one for 25. It found one for 1 of the 2 that had none.", "In 14 random cases with no spin in the narrower cells, VASP's r²SCAN+rVV10 gave the saddles' heights over their two ends within 0.008 eV of this program's on average (1.0% of their mean size), and 0.04 eV at worst."], "search": "The learned potential PET-MAD relaxed 68 starts, and then 32 changes to the lowest. Some were set aside, as it bonded to a spectator (10 starts); it broke up (2 starts); a spectator rose out of contact with the slab (1 start). Another learned potential relaxed the lowest again. DFT relaxed 6 of the proposed structures. The given state is from one that was taken from the path of a step.", "reaction": "3 CH4(g) → CHCHC* + 5 H2(g)", "its_energy_eV": {"covered": {"rev-vdW-DF2": 2.84, "r²SCAN+rVV10": 3.0, "optB88-vdW": 2.98, "RPBE": 3.87, "range": "1.03 eV, 32% of their mean size (0.16 eV without RPBE)", "signs": "agree"}, "clean": {"rev-vdW-DF2": 2.1, "r²SCAN+rVV10": 2.26, "optB88-vdW": 2.25, "RPBE": 3.21}}, "rise_from_the_clean_face_eV": {"rev-vdW-DF2": 0.73, "r²SCAN+rVV10": 0.74, "optB88-vdW": 0.73, "RPBE": 0.66, "range": "0.08 eV, 11% of their mean size (0.01 eV without RPBE)", "signs": "agree"}, "in_rev-vdW-DF2": {"bonded": "C to 3 Ir; C to 1 Ir; C to 2 Ir", "bonded_on_the_clean_face": "C to 3 Ir; C to 1 Ir; C to 2 Ir", "bonds_to_the_slab_Å": {"C1–Ir(s)": [1.98, 2.04, 2.07], "C2–Ir(s)": [2.23], "C4–Ir(s)": [2.02, 2.08]}, "own_bonds_Å": {"C1–C2": 1.45, "C2–H3": 1.1, "C2–C4": 1.43, "C4–H5": 1.09}, "bader_charge_e": -0.36, "bader_charges_e": {"C1": -0.35, "C2": -0.02, "H3": 0.1, "C4": -0.2, "H5": 0.1}, "work_function_eV": {"the_layer_alone": 6.39, "with_it": 6.08}, "wavenumbers_cm-1": "308 335 400 439 497 568 706 828 899 1020 1157 1190 1336 3015 3052", "to_the_nearest_spectators_Å": ["C4–O(l) 2.69", "C2–O(l) 2.87", "C4–O(l) 3.16"], "structure_Å": "C1 0.00 0.00 -0.03; C2 -0.81 -0.34 1.13; H3 -1.05 0.47 1.83; C4 -1.10 -1.70 1.45; H5 -1.34 -2.03 2.46; Ir(s) -1.33 0.51 -1.54; Ir(s) 0.81 -1.26 -1.41; Ir(s) 1.19 1.36 -0.83; Ir(s) -2.61 -1.16 0.11; Ir(s) -0.60 -3.04 0.02; O(l) 0.49 -3.86 1.41; O(l) -3.65 -0.06 1.36; O(l) -3.96 -2.77 0.59"}, "run_times": ["a search for a fragment's layers with the learned potential PET-MAD (94 atoms): 4,144 s on 16 vCPUs (AMD EPYC).", "anneals by molecular dynamics, and relaxations with a learned potential, and not DFT (78 atoms): 86 s on one shared H100.", "relaxations with a learned potential, and not DFT, 2 runs (78 to 83 atoms): 1 s each on one shared H100.", "rev-vdW-DF2 relaxation of a slab in our DFT code, 10 runs (78 to 83 atoms): 64 to 272 s each on 16 vCPUs (AMD EPYC, Intel Xeon).", "rev-vdW-DF2 single point on a slab in our DFT code, with a search for lower electronic states, 3 runs (78 to 83 atoms): 34 to 493 s each on 16 vCPUs (AMD EPYC).", "a search for a fragment's poses with the learned potential PET-MAD (77 atoms): 539 s on 16 vCPUs (Intel Xeon).", "a search for a fragment's poses among spectators with the learned potential PET-MAD (83 atoms): 414 s on 16 vCPUs (Intel Xeon).", "r²SCAN+rVV10 single point on a slab in our DFT code, with a search for lower electronic states, 2 runs (78 to 83 atoms): 156 to 354 s each on 16 vCPUs (AMD EPYC).", "optB88-vdW single point on a slab in our DFT code, with a search for lower electronic states, 2 runs (78 to 83 atoms): 65 to 126 s each on 16 vCPUs (AMD EPYC, Intel Xeon).", "RPBE single point on a slab in our DFT code, with a search for lower electronic states, 2 runs (78 to 83 atoms): 61 to 109 s each on 16 vCPUs (AMD EPYC, Intel Xeon).", "rev-vdW-DF2 force constants of an adsorbate by finite differences in our DFT code (83 atoms): 1,137 s on 16 vCPUs (Intel Xeon)."]}